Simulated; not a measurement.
{"formula": "C6H7NO2S", "space_group": "Pc", "property": "point defect", "of": {"defect": "O vacancy", "site": ["O", "2a", 0.6674, 0.152, 0.2632]}, "method": {"name": "r²SCAN+rVV10 supercell at one k-point, searched from several starting structures in PBEsol, corrected for its size, and set against HSE06's band edges", "program": "VASP 6.6.1, with our DFT code for the band edges and the permittivity, and pydefect 0.10.1 for the correction", "known_error": "Seven anion vacancies' levels were 0.6 eV from measured ones on average; formation energies were 0.5 eV off for Schottky and Frenkel pairs, nearly all in halides, and a like calculation of neutral oxygen vacancies was 0.8 eV off."}, "notes": ["The remaining notes are on the crystal's structure and ground state.", "In a crystal of molecules, the gap in r²SCAN+rVV10 was typically 35 to 45% narrower than by G₀W₀ in our tests."], "caution": "Some of these results are doubtful; see the notes after them.", "structure": {"cell": {"a": 8.065, "b": 4.902, "c": 8.644, "beta": 108.08}, "sites": [["C", "2a", 0, 0.0329, 0], ["C", "2a", 0.0053, 0.4161, 0.8229], ["C", "2a", 0.1729, 0.0831, 0.0884], ["C", "2a", 0.1783, 0.4634, 0.9124], ["C", "2a", 0.2614, 0.2991, 0.0449], ["C", "2a", 0.918, 0.2006, 0.8684], ["H", "2a", 0.2486, 0.3701, 0.379], ["H", "2a", 0.2391, 0.0484, 0.6898], ["H", "2a", 0.3959, 0.3391, 0.1143], ["H", "2a", 0.5999, 0.4838, 0.8774], ["H", "2a", 0.5978, 0.1863, 0.974], ["H", "2a", 0.9294, 0.1362, 0.5303], ["H", "2a", 0.9385, 0.4559, 0.2203], ["O", "2a", 0.6532, 0.275, 0.607], ["O", "2a", 0.6674, 0.152, 0.2632], ["N", "2a", 0.5797, 0.2784, 0.8643], ["S", "2a", 0.6962, 0.1388, 0.7622]], "relaxed_in": "r²SCAN+rVV10", "starting_structure": "a measured one from the Crystallography Open Database"}, "values": {"host_band_gap_eV": 4.92, "stable_charges": [0], "further_charges_may_be_stable": true, "transition_levels": [], "formation_energy_with_fermi_level_at_valence_band_top_eV": {"0": 0.12}, "formation_energy_with_fermi_level_in_mid_gap_eV": 0.12, "growth_for_these_energies": {"chemical_potentials_from_elements_at_0_K_eV": {"O": -2.43}, "in_equilibrium_with": ["the phases into which the crystal would decompose, in its place", "elemental C", "solid H₂O from the Materials Project", "solid (NH₄)₂S₅ from the Materials Project", "solid (NH₄)₂S from OQMD", "solid (NH₄)₂CO₃·H₂O from OQMD"]}}, "ground_state": {"method": "r²SCAN+rVV10", "program": "our DFT code", "energy_above_hull_meV_per_atom": 222, "magnetic_order": "none"}, "notes_on_the_results": {"notes": ["Charges from +2 to −2 were calculated, in a supercell of 68 atoms whose images lie 9.4 Å apart. There, at one mean-value k-point, away from Γ, VASP relaxed nine defect structures with PBEsol, and then, with r²SCAN+rVV10, the best at each charge that the defect held. A relaxation stops, often at its first step in the second functional, once it is predicted to gain under 4 meV more in the first or 8 meV in the second, and that gain is counted. One that runs out of steps may have up to 50 meV left. The size correction (after Kumagai and Oba) uses a static permittivity of 3.2 to 4.6 by axis. Of two sites it is on the one that is lowest at a charge of 0, by 0.05 eV in PBEsol. Its other charges were started only there, and on another site its levels may differ.", "Aligned by the mean electrostatic potential, HSE06's valence-band top lies 0.37 eV below r²SCAN+rVV10's, and its conduction-band bottom 0.38 eV above r²SCAN+rVV10's, whose gap is 4.18 eV with the supercell's settings. Unless it is said below, a deep level stays put while those edges move, so its depth changes by that edge's shift.", "At a charge of 0, its nearest S (at first 1.44 Å away) moves about 0.35 Å inwards. At a charge of +1, with one unpaired electron and 46% of the atoms' spin on one O and one S, its nearest S (at first 1.44 Å away) moves about 0.25 Å inwards.", "By these energies the crystal can't form from H₂, N₂ and O₂ at 1000 K and 1 bar (−0.71 eV for H, −1.03 eV for N and −1.10 eV for O), so, of the growths that its competing phases allow, the one that needs the least of those gases is taken, whether or not it is the best. These energies put the crystal 222 meV per atom above its competing phases of other formulas, so it is taken as level with them, which narrows the chemical potentials' range or fixes them.", "The energy at a charge of +1 turns on whether one of its orbitals shifts with a band edge from r²SCAN to HSE06, so neither that nor its levels are settled. Whether a charge more positive than 0 is stable isn't known, since that turns on an energy that this method can't give.", "These numbers aren't settled, and are only for information. With the Fermi level at the valence-band top, the formation energy came out at 1.62 eV at a charge of +2 and 0.04 eV at +1. Counted from the valence-band top, the runs put the level (+1/0) at 0.08 eV.", "No growth is in equilibrium with so unstable a crystal. Its own atoms' chemical potentials are on average 0.22 eV higher than those that are used, and one element's may be many times that, which would shift the formation energies, but not the levels.", "HSE06 often makes so wide a gap too narrow, by a few tenths of an eV or, in the widest, by over 2 eV, so levels may lie further from one edge or both than is given, and one just inside the true gap may be missed. The edges' error also passes into the formation energies of charged states, and of those with a shallow or localised carrier.", "The remaining notes are on the crystal's structure and ground state.", "The crystal's relaxation moved far from the starting structure.", "Its volume ends 8% smaller and its cell's b ends 11% shorter than in the measured structure from which it began. The calculation leaves out thermal and zero-point expansion.", "Another structure of this formula, a measured one (COD 2018597) in space group P2_1/c, made of separate C₆H₇O₂NS molecules whose atoms are bonded differently, lies 58 meV per atom below the crystal."]}, "run_times": {"this_property": ["Our DFT code, r²SCAN single point (34 atoms, 32 k-points): 18 s on 4 vCPUs (Intel Xeon).", "Our DFT code, r²SCAN single point (34 atoms, 120 k-points): 14 s on 16 vCPUs (Intel Xeon).", "Our DFT code, r²SCAN single point with band energies, 4 runs (34 atoms): from 10 s (54 k-points, bands at 4 k-points) to 28 s (32 k-points, bands at 90 k-points) on 16 vCPUs (Intel Xeon), summing to 68 s.", "Our DFT code, HSE06 single point with band energies (34 atoms, 16 k-points, bands at 3 k-points): 93 s on 16 vCPUs (Intel Xeon).", "Our DFT code, r²SCAN DFPT Γ-point phonons, permittivity and Born charges with their ground state (34 atoms, 32 k-points, further k-points of its own for the field's response): 2.0 min on 16 vCPUs (Intel Xeon).", "pydefect, finite-size charge corrections, 9 runs: 2 to 3 s each on 4 vCPUs (AMD EPYC), summing to 19 s.", "Its runs, timed or not, include those on the perfect crystal, and any on an element, but not those behind its hull of competing phases."]}}